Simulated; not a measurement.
{"formula": "Y5Ru2In2", "space_group": "Cmce", "property": "orbital make-up of the electronic states", "method": {"name": "r²SCAN, with Löwdin's projections of the states", "program": "our DFT code", "known_error": "In our tests on 61 crystals, our DFT code and VASP agreed within 0.05 eV on a centre and 1 point on a share nine times in ten, but another choice of orbitals often changes a share by 10 to 60% of itself, and typically moves a centre by 0.1 eV, or by 0.3 for an early metal's d and 0.7 for a metal's p."}, "notes": ["Our DFT code projects the states on free atoms' orbitals, made orthogonal by Löwdin's method, and our own script averages over energy, so counts and shares are approximate.", "A shell's centre is the mean energy of the middle 80% of its filled states, over all its element's atoms, and its marks are the means around their 10% and 90% points. Its count includes its share of the bonds, so a formally empty shell has one too.", "Energies are from the Fermi level, and states are counted down to −12 eV, or −17 for Y 4d, In 5s and In 5p. A shell may have gaps between its marks, so its centre is a mean and needn't be a level. Weight in a distant band can pull a mark far out, and the centre too.", "Densities of states are of both spins, and are converged to about 5%, except beside narrow peaks and in dips. Those at the Fermi level are averaged over about 0.1 eV, so beside a steep edge they take in its tail.", "The rest of the states lies in shells that aren't named, such as most elements' outer s, or in no orbital, as between the atoms. Most metals' empty p shells aren't projected on, so their neighbours' counts and shares take in part of that weight.", "The d shell of Y is wide enough to take in part of the neighbours' states, so its weight in the filled states and at the Fermi level can be too high.", "These states are calculated without spin–orbit coupling, which would split In 5p."], "structure": {"cell": {"a": 16.473, "b": 7.459, "c": 7.531}, "sites": [["Y", "4a", 0, 0, 0], ["Y", "16g", 0.12, 0.1847, 0.3178], ["Ru", "8f", 0, 0.1135, 0.6183], ["In", "8d", 0.2255, 0, 0]], "relaxed_in": "r²SCAN", "starting_structure": "a calculated one from the Alexandria database"}, "values": {"filled_shells": {"Y 4d": {"electrons_per_atom": 1.9, "centre_eV": -1.8, "lower_mark_eV": -3.9, "upper_mark_eV": -0.4}, "Ru 4d": {"electrons_per_atom": 7.5, "centre_eV": -2.04, "lower_mark_eV": -3.2, "upper_mark_eV": -0.7}, "In 5s": {"electrons_per_atom": 1.3, "centre_eV": -5.54, "lower_mark_eV": -6.8, "upper_mark_eV": -2.8}, "In 5p": {"electrons_per_atom": 2.3, "centre_eV": -1.73, "lower_mark_eV": -4.2, "upper_mark_eV": -0.5}}, "states_at_the_fermi_level_per_eV_per_atom": 0.68, "mean_states_per_eV_per_atom_in_ranges_from_the_fermi_level": {"−1.5 to 0 eV": 0.89, "−0.3 to 0 eV": 0.57, "0 to 0.3 eV": 0.62, "0 to 1.5 eV": 0.91}, "shares_at_the_fermi_level_percent": {"Y 4d": 52, "In 5p": 18, "Ru 4d": 14, "In 5s": 1, "the rest": 15}, "states_at_the_fermi_level_per_eV_per_atom_of_its_element": {"Y 4d": 0.63, "Ru 4d": 0.43, "In 5s": 0.034, "In 5p": 0.54}}, "ground_state": {"method": "r²SCAN", "program": "our DFT code", "energy_above_hull_meV_per_atom": 86, "magnetic_order": "none"}, "notes_on_the_results": {"notes": ["Within 1.5 eV of the Fermi level the density of states, per eV and atom and averaged over about 0.1 eV, is highest (1.36) at +1.10 eV. Within 1.5 eV of the Fermi level it is lowest (0.49) at −0.15 eV."]}, "run_times": {"this_property": ["Our DFT code, r²SCAN single point with density of states (18 atoms, 180 k-points, 900-point k-mesh for the density of states): 1.8 min on 16 vCPUs (Intel Xeon)."]}}